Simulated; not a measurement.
{"formula": "Y2Ti2O7", "space_group": "Fd-3m", "property": "relaxed structure and ground state", "method": {"name": "PBE", "program": "VASP 6.6.1", "in_general": "The crystal is relaxed with density functional theory in VASP, a plane-wave PAW code, using PBE, a GGA functional, with spin. DFT starts from a learned potential's guess (PET-MAD or PET-OMat) where that lies near the starting structure, and from the starting structure too where the guess goes far. A few collinear magnetic orders are tried wherever a moment survives, and the relaxation keeps the starting symmetry unless such an order lowers it. All this is at 0 K, for perfectly ordered crystals, without zero-point energy, spin–orbit coupling, a Hubbard U or long-range dispersion forces. VASP gives the energies, forces and stresses, and our own optimiser moves the atoms and the cell, with the stress corrected for the finite cutoff."}, "values": {"volume_Å3_per_atom": 11.91, "density_g_per_cm3": 4.89, "formation_energy_eV_per_atom": -3.334, "band_gap_eV": 2.8, "least_direct_gap_eV": 2.83, "magnetic_order": "none"}, "structure": {"origin_choice": 2, "cell": {"a": 10.158}, "sites": [["Y", "16c", 0, 0, 0], ["Ti", "16d", 0.5, 0.5, 0.5], ["O", "8a", 0.125, 0.125, 0.125], ["O", "48f", 0.4202, 0.125, 0.125]], "relaxed_in": "PBE", "starting_structure": "a measured one from the Crystallography Open Database", "before_relaxation": {"space_group": "Fd-3m", "origin_choice": 2, "cell": {"a": 10.099}, "sites": [["Y", "16c", 0, 0, 0], ["Ti", "16d", 0.5, 0.5, 0.5], ["O", "8a", 0.125, 0.125, 0.125], ["O", "48f", 0.4247, 0.125, 0.125]]}}, "measured": ["Measured at 293 K: a = 10.099 Å (Chtoun et al., European Journal of Solid State and Inorganic Chemistry 34, 553, 1997; COD 4030878). The relaxed volume is 1.8% larger. In the measured cell, the relaxed fractional coordinates put every atom within 0.05 Å of its measured place."], "notes_on_the_results": {"notes": ["Relaxed Y₂Ti₂O₇: space group Fd-3m, 22 atoms in the primitive cell, 11.91 Å³ per atom, 4.89 g/cm³", "Neighbours: Y has 8 O (2 at 2.20 and 6 at 2.49 Å, the nearest two 180° apart). Ti has 6 O at 1.97 Å [TiO₆ octahedron, angles 83 to 97°]. O1 has 4 Y at 2.20 Å. O2 has 2 Ti at 1.97 Å (131° apart) and 2 Y at 2.49 Å. The shortest Y–Y distance is 3.59 Å, Y–Ti 3.59 Å and Ti–Ti 3.59 Å.", "Formation energy: −3.334 eV per atom, from hcp Y (space group P6_3/mmc), hcp Ti (space group P6_3/mmc) and O₂ molecules.", "Magnetism: no moments survive from a start with parallel spins.", "Band gap (PBE): 2.80 eV, indirect, from X to Γ. The least direct gap is 2.83 eV, at Γ."]}, "run_times": {"this_calculation": ["VASP, PBE single point, 2 runs (22 atoms): 64 s (5×5×5 k-mesh) and 1.8 min (3×3×3 k-mesh, spin-polarised, light settings) on 32 vCPUs (AMD EPYC).", "The learned potential PET-OMat, finite-difference Hessian to precondition DFT's relaxation (22 atoms): 9 s on 4 vCPUs (AMD EPYC).", "VASP, PBE relaxation (22 atoms, 3×3×3 k-mesh, 6 steps): 1.9 min on 32 vCPUs (AMD EPYC).", "VASP, PBE single point with band energies (22 atoms, 4×4×4 k-mesh, bands at 25 k-points): 2.2 min on 32 vCPUs (AMD EPYC).", "Together these used 3.7 vCPU-hours."]}}